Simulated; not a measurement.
{"defect": "a vacancy of N", "place": "4.1 Å into the GaN from interface 1, the Ga face, (0001), of GaN under HfO₂", "stack": "HfO₂ on GaN(0001)", "series": ["the N vacancy in a stack of HfO₂ on GaN(0001), by its depth at interface 1, the Ga face, (0001), of GaN under HfO₂"], "model": "The clean cell has 263 atoms and is 11.5 × 11.5 Å in the plane. It repeats 13 Å of GaN and 10 Å of amorphous HfO₂, with no vacuum. The cell is a periodic stack of 13 Å of GaN(0001), at its own r²SCAN lattice in the plane, and 10 Å of amorphous HfO₂, of about 9.7 g/cm³. The channel's two faces have 14 Ga–O, 12 N–Hf, 3 N–H and 1 Ga–H bonds. The film has just enough oxygen to close every shell. The learned potentials NEP89 and PET-MAD melted the film and cooled it over about 110 ps, with restraints that kept the faces' chosen bonds, the layers and a small dipole, and kept it from crystallising. It was chosen from several such quenches for a clean gap and a weak field in the channel, in r²SCAN. r²SCAN made and undid 12 defects in it, to let it settle, and relaxed its atoms and its period. A real interface has many local structures, and this is only one model.", "method": "Plane-wave PAW DFT in our DFT code, with waves that fade out about a cutoff of 510 eV and end at 561, the one k-point (¼, ¼, ¼) and 0.01 eV of Gaussian smearing. The meta-GGA r²SCAN and the screened hybrid HSE06 each relaxed all the atoms, at a fixed lattice. The learned potential PET-MAD, which knows no charge, relaxed 86 starts near this site and proposed 30 forms. Rough neutral single points, and then the relaxed states' orbitals, suggested which charges could be stable with the Fermi level between about -0.2 and 3.5 eV on HSE06's scale below. No charge past ±4 was tried, nor past ±2 in a cell that differs from the clean one only by an O atom or an added H. r²SCAN relaxed the likeliest forms, and some that were built by rule, with the charge +3, +2, +1, 0, −1, −2, −3 or −4. In each charge that it held, it also relaxed any new form among the lowest two that another learned potential found from those forms and 32 or more distortions. That search had two rounds, whose starts and forms are counted together, repeats included. The second had more and other distortions, and handed up to twice as many forms to r²SCAN. HSE06 relaxed the lowest of them and further starts, with the charge +3, +2, +1, 0, −1 or −2. Each charge's lowest state was then solved again, in every functional, with a free spin and a search for lower electronic states. A charge counts only if it stays at the defect. Its periodic images are removed by this study's own solution of Komsa and Pasquarello's model, with a Gaussian charge and a fitted dipole between layers of calculated permittivity, lined up at the far atoms. As a check, HSE06 relaxed each state again in a cell of twice the area, without that search. A layer's band edges are calculated apart, in the same functional on a k-mesh, and lined up by the potential at its inner atoms. They are the bulk material's, and lack a thin layer's confinement, though a monolayer's are those of the lone sheet. A crystal's have r²SCAN's shift from spin–orbit coupling, which nothing else has, and a glass's lie in the tails of its bands. No energy has vibrations or temperature.", "known_errors": "Against 10 measured levels of dangling bonds at Si and SiC under SiO₂, HSE06 was 0.58 eV off on average (28% of the gap). That failed our check, as it did no better between like cases than predicting no change. On Si its +1/0 levels were on average 0.31 eV too low (28%), and its 0/−1 levels 0.13 eV too high (12%). On SiC those of a C adatom over a second-layer C, which may not be the measured centre, were 2.01 eV too high (62%). On the hollow site, which was tried afterwards, its +1/0 level was 0.43 eV too low (13%), and its 0/−1 level 0.92 eV too high (28%). Against 46 measured levels of main-group defects in bulk crystals, placed in the middle of such stacks' channels, HSE06 gave a value for 43, and was 0.13 eV off on average (7% of the gap). That missed our marks, but beat predicting no change between like cases. Against 24 measured levels of transition metals placed likewise, HSE06 was 0.18 eV off on average (13% of the gap). That passed our check. Against 9 measured levels in insulators, which are less surely assigned, HSE06 gave a value for 7, and was 0.54 eV off on average (8% of the insulator's calculated gap), mostly too low. That missed our marks, but beat predicting no change between like cases. Against 36 measured valence offsets at insulators, HSE06 was 0.73 eV off on average (36% of their size), mostly too low. That missed our marks, but beat predicting no change between like cases. HSE06's isotropic hyperfine couplings were a median of 22% from 9 measured ones. That missed our marks, but beat predicting no change between like cases. This stack's HSE06 barrier for holes from GaN into amorphous HfO₂, at its (0001) face, is 0.45 eV (75%) over the median of 5 laboratories' measurements, which span 1.1 eV. This stack's HSE06 barrier for holes from GaN into amorphous HfO₂, at its (000-1) face, is 0.71 eV (51%) under one laboratory's measurement. A 4×4 k-mesh moved r²SCAN's formation energies of seven defects by up to 0.03 eV (about 1%) in a stack on Si that is 12 Å wide, and a Si vacancy's by 0.18 eV (about 5%) in one of 11 Å. The search for forms had one round unless the method says two, and it can miss a lower one, above all in a glass. After one round, a harder search put some charge over 0.1 eV lower in r²SCAN in 18 of 70 random defects, by 0.55 eV on average (19% of those formation energies) and up to 1.3. After two, a third round did so in 8 of 50 others, by 0.47 eV on average (23% of those formation energies) and up to 1.0. A state with fewer than two unpaired electrons had our DFT code's light search for lower electronic states, and its standard one lowered none of 180 such states. In 139 defects, VASP's r²SCAN levels on the same structures differed by 0.02 eV on average (0.8% of the first layer's HSE06 gap).", "conventions": "Edges, levels and orbitals count from each functional's own valence edge of GaN, where that layer comes nearest to the defect. A formation energy has the Fermi level there, and exchanges atoms with N₂ molecules. Atoms keep their numbers in the clean stack. The near atoms' places count from the defect's centre, with z across the layers. Each is at its periodic image nearest that, so a bond may cross the cell's edge. An IAO charge is an atom's charge in our DFT code's intrinsic atomic orbitals. A distortion includes any shift of whole layers against each other, which so small a cell can exaggerate.", "the_site_in_the_clean_stack_in_HSE06": {"atoms": [{"atom": "N94", "bonds_angstrom": ["Ga 1.940", "Ga 1.947", "Ga 1.956", "Ga 1.959"], "bond_angles_degrees": [107.5, 108.7, 110.1, 110.1, 110.1, 110.2], "iao_charge": -0.86}], "distances_between_its_neighbours_angstrom": [3.15, 3.17, 3.19, 3.19, 3.2, 3.21]}, "band_edges_eV": {"HSE06": {"GaN": {"valence": 0.0, "conduction": 3.21}, "amorphous HfO₂": {"valence": -1.1, "conduction": 4.46}}, "HISS": {"GaN": {"valence": 0.0, "conduction": 4.06}, "amorphous HfO₂": {"valence": -1.28, "conduction": 5.08}}, "TASK": {"GaN": {"valence": 0.0, "conduction": 3.11}, "amorphous HfO₂": {"valence": -0.97, "conduction": 4.35}}, "r²SCAN": {"GaN": {"valence": 0.0, "conduction": 2.36}, "amorphous HfO₂": {"valence": -0.89, "conduction": 3.56}}, "G₀W₀ from HSE06, in the bulk crystal, on HSE06's scale, with no like correction to the defect's levels": {"known_error": "G₀W₀'s edges aren't shown to be better than the hybrids'. It has no vertex terms or vibrations, its gap of Si is 1.41 eV, or 26% over the 1.12 measured at room temperature, and a start from r²SCAN made seven crystals' gaps 6 to 15% narrower.", "GaN": {"valence": -0.8, "conduction": 3.11}}}, "lowest held charges as the Fermi level rises through the gap of GaN": {"HSE06": ["+3", "+1", "−1"], "HISS": ["+3", "+1", "−1"], "TASK": ["+3", "+1", "−1"], "r²SCAN": ["+3", "+1", "0"]}, "charge_transition_levels": [{"charges": "+3/+2", "eV": {"HSE06": 0.63, "HISS": 1.03, "TASK": 0.16, "r²SCAN": 0.06}, "against GaN": {"in the gap": ["HSE06", "HISS", "TASK", "r²SCAN"]}, "in_HSE06": {"both_charges_can_be_the_lowest": false, "mass_weighted_distortion_angstrom_root_u": 4.1, "from the edges of GaN, eV": {"over_valence": 0.63, "under_conduction": 2.58}, "from the edges of amorphous HfO₂, eV": {"over_valence": 1.72, "under_conduction": 3.83}, "at the fixed atoms of charge +3": {"vertical_level_eV": 1.62, "relaxation_energy_eV": 1.0}, "at the fixed atoms of charge +2": {"vertical_level_eV": -0.26, "relaxation_energy_eV": 0.89}, "eV in a cell of twice the area": 0.63}}, {"charges": "+3/+1", "eV": {"HSE06": 0.56, "HISS": 0.98, "TASK": 0.05, "r²SCAN": 0.02}, "against GaN": {"in the gap": ["HSE06", "HISS", "TASK", "r²SCAN"]}, "in_HSE06": {"both_charges_can_be_the_lowest": true, "mass_weighted_distortion_angstrom_root_u": 7.9, "from the edges of GaN, eV": {"over_valence": 0.56, "under_conduction": 2.65}, "from the edges of amorphous HfO₂, eV": {"over_valence": 1.65, "under_conduction": 3.9}, "eV in a cell of twice the area": 0.56}}, {"charges": "+2/+1", "eV": {"HSE06": 0.49, "HISS": 0.92, "TASK": -0.07, "r²SCAN": -0.02}, "against GaN": {"in the gap": ["HSE06", "HISS"], "under the valence edge": ["TASK", "r²SCAN"]}, "in_HSE06": {"both_charges_can_be_the_lowest": false, "mass_weighted_distortion_angstrom_root_u": 3.8, "from the edges of GaN, eV": {"over_valence": 0.49, "under_conduction": 2.72}, "from the edges of amorphous HfO₂, eV": {"over_valence": 1.58, "under_conduction": 3.97}, "at the fixed atoms of charge +2": {"vertical_level_eV": 1.47, "relaxation_energy_eV": 0.98}, "at the fixed atoms of charge +1": {"vertical_level_eV": -0.29, "relaxation_energy_eV": 0.78}, "eV in a cell of twice the area": 0.49}}, {"charges": "+1/0", "eV": {"HSE06": 3.03, "HISS": 3.57, "TASK": 2.59, "r²SCAN": 2.36}, "against GaN": {"in the gap": ["HSE06", "HISS", "TASK", "r²SCAN"]}, "in_HSE06": {"both_charges_can_be_the_lowest": false, "mass_weighted_distortion_angstrom_root_u": 3.8, "from the edges of GaN, eV": {"over_valence": 3.03, "under_conduction": 0.18}, "from the edges of amorphous HfO₂, eV": {"over_valence": 4.13, "under_conduction": 1.43}, "at the fixed atoms of charge +1": {"vertical_level_eV": 3.78, "relaxation_energy_eV": 0.75}, "at the fixed atoms of charge 0": {"vertical_level_eV": 2.18, "relaxation_energy_eV": 0.86}, "eV in a cell of twice the area": 3.05}}, {"charges": "+1/−1", "eV": {"HSE06": 3.03, "HISS": 3.56, "TASK": 2.58, "r²SCAN": 2.4}, "against GaN": {"in the gap": ["HSE06", "HISS", "TASK"], "over the conduction edge": ["r²SCAN"]}, "in_HSE06": {"both_charges_can_be_the_lowest": true, "note": "The two charges differ in their bonds, so the distortion and any relaxation energy include that rebonding, which may have a barrier.", "from the edges of GaN, eV": {"over_valence": 3.03, "under_conduction": 0.18}, "from the edges of amorphous HfO₂, eV": {"over_valence": 4.13, "under_conduction": 1.43}, "eV in a cell of twice the area": 3.05}}, {"charges": "0/−1", "eV": {"HSE06": 3.03, "HISS": 3.54, "TASK": 2.57, "r²SCAN": 2.44}, "against GaN": {"in the gap": ["HSE06", "HISS", "TASK"], "over the conduction edge": ["r²SCAN"]}, "in_HSE06": {"both_charges_can_be_the_lowest": false, "note": "The two charges differ in their bonds, so the distortion and any relaxation energy include that rebonding, which may have a barrier.", "from the edges of GaN, eV": {"over_valence": 3.03, "under_conduction": 0.18}, "from the edges of amorphous HfO₂, eV": {"over_valence": 4.12, "under_conduction": 1.43}, "at the fixed atoms of charge 0": {"vertical_level_eV": 3.8, "relaxation_energy_eV": 0.77}, "at the fixed atoms of charge −1": {"vertical_level_eV": 2.23, "relaxation_energy_eV": 0.8}, "eV in a cell of twice the area": 3.05}}], "U = E(q+1) + E(q−1) − 2E(q), in eV, by q": {"+2": {"HSE06": -0.14, "HISS": -0.11, "TASK": -0.23, "r²SCAN": -0.08}, "+1": {"HSE06": 2.54, "HISS": 2.65, "TASK": 2.66, "r²SCAN": 2.38}, "0": {"HSE06": 0.0, "HISS": -0.03, "TASK": -0.02, "r²SCAN": 0.08}}, "charge_states": [{"charge": "+3", "formation_energy_eV": {"HSE06": -0.05, "HISS": -0.91, "r²SCAN": 1.77}, "in_HSE06": {"net_spin_moment_mu_B": 0, "atoms": [{"atom": "Ga109", "bonds_angstrom": {"N97": 1.861, "N93": 1.864, "N124": 1.879}, "bond_angles_degrees": [117.2, 119.0, 119.6], "iao_charge": 0.89, "iao_charge_in_the_clean_stack": 0.85}, {"atom": "Ga110", "bonds_angstrom": {"N91": 1.853, "N125": 1.854, "N98": 1.86}, "bond_angles_degrees": [116.8, 117.2, 121.5], "iao_charge": 0.89, "iao_charge_in_the_clean_stack": 0.85}, {"atom": "Ga119", "bonds_angstrom": {"N105": 1.862, "N134": 1.866, "N104": 1.869}, "bond_angles_degrees": [117.7, 119.0, 120.0], "iao_charge": 0.88, "iao_charge_in_the_clean_stack": 0.85}, {"atom": "Ga79", "bonds_angstrom": {"N74": 1.862, "N65": 1.863, "N64": 1.864}, "bond_angles_degrees": [119.3, 119.5, 119.6], "iao_charge": 0.88, "iao_charge_in_the_clean_stack": 0.85}], "distances_across_the_defect_angstrom": {"Ga109–Ga110": 3.89, "Ga110–Ga79": 3.9, "Ga110–Ga119": 3.9, "Ga109–Ga119": 3.91, "Ga109–Ga79": 3.95, "Ga119–Ga79": 4.01}, "largest_move_of_a_host_atom_angstrom": {"within 5 Å": 0.52, "beyond": 0.1}, "localised_orbitals": [{"eV": 1.51, "spin": "both", "filling": 0.0, "share_on_the_near_atoms": 0.86, "largest_shares": {"Ga109": 0.16, "Ga110": 0.15, "Ga119": 0.14, "Ga79": 0.09}}, {"eV": 3.81, "spin": "both", "filling": 0.0, "share_on_the_near_atoms": 0.48, "largest_shares": {"Ga109": 0.12, "Ga79": 0.05, "N124": 0.05, "Ga110": 0.04}}, {"eV": 3.95, "spin": "both", "filling": 0.0, "share_on_the_near_atoms": 0.5, "largest_shares": {"Ga119": 0.1, "Ga79": 0.07, "Ga109": 0.06, "N134": 0.04}}], "included_correction_for_periodic_images_eV": 0.79, "near_atoms_angstrom": {"Ga110": [0.55, 2.19, 0.7], "Ga109": [1.63, -1.55, 0.77], "Ga119": [-2.16, -0.61, 0.83], "Ga79": [0.02, 0.01, -2.48], "N125": [0.45, 1.81, 2.51], "Ga139": [-0.01, 0.06, 3.14], "N104": [-2.18, -2.28, -0.01], "N105": [-3.07, 0.79, 0.0], "N93": [0.89, -3.06, -0.01], "N124": [1.32, -1.28, 2.6], "N97": [3.11, -0.75, -0.03], "N74": [-1.77, -0.5, -2.63], "N65": [0.48, 1.81, -2.61], "N98": [2.25, 2.29, -0.06], "N91": [-0.89, 3.09, -0.05], "N64": [1.35, -1.29, -2.62], "N134": [-1.78, -0.52, 2.66]}}, "change of HSE06's formation energy in a cell of twice the area, eV": -0.02}, {"charge": "+2", "formation_energy_eV": {"HSE06": 0.58, "HISS": 0.13, "r²SCAN": 1.84}, "in_HSE06": {"net_spin_moment_mu_B": 1, "atoms": [{"atom": "Ga109", "bonds_angstrom": {"N97": 1.893, "N93": 1.897, "N124": 1.917}, "bond_angles_degrees": [113.3, 114.6, 115.3], "iao_charge": 0.76, "iao_charge_in_the_clean_stack": 0.85}, {"atom": "Ga110", "bonds_angstrom": {"N125": 1.882, "N91": 1.884, "N98": 1.89}, "bond_angles_degrees": [113.1, 113.9, 116.8], "iao_charge": 0.78, "iao_charge_in_the_clean_stack": 0.85}, {"atom": "Ga119", "bonds_angstrom": {"N105": 1.886, "N134": 1.891, "N104": 1.892}, "bond_angles_degrees": [114.9, 116.1, 116.3], "iao_charge": 0.79, "iao_charge_in_the_clean_stack": 0.85}, {"atom": "Ga79", "bonds_angstrom": {"N74": 1.879, "N65": 1.879, "N64": 1.879}, "bond_angles_degrees": [116.5, 116.6, 116.8], "iao_charge": 0.81, "iao_charge_in_the_clean_stack": 0.85}], "distances_across_the_defect_angstrom": {"Ga109–Ga110": 3.5, "Ga109–Ga119": 3.54, "Ga110–Ga79": 3.55, "Ga110–Ga119": 3.57, "Ga109–Ga79": 3.57, "Ga119–Ga79": 3.67}, "largest_move_of_a_host_atom_angstrom": {"within 5 Å": 0.3, "beyond": 0.04}, "hirshfeld_spins": {"Ga109": 0.17, "Ga110": 0.15, "Ga119": 0.13, "Ga79": 0.1}, "hyperfine_couplings_MHz": [{"atom": "Ga109", "isotope": "Ga-69", "isotropic": 120.3, "principal_values": [86.1, 86.2, 188.6]}, {"atom": "Ga110", "isotope": "Ga-69", "isotropic": 56.2, "principal_values": [27.4, 27.5, 113.7]}, {"atom": "Ga119", "isotope": "Ga-69", "isotropic": 23.3, "principal_values": [-0.6, -0.3, 70.8]}, {"atom": "Ga79", "isotope": "Ga-69", "isotropic": -25.1, "principal_values": [-42.2, -42.1, 9.0]}], "localised_orbitals": [{"eV": -0.05, "spin": "up", "filling": 1.0, "share_on_the_near_atoms": 0.81, "largest_shares": {"Ga109": 0.15, "Ga110": 0.13, "Ga119": 0.11, "Ga79": 0.09}}, {"eV": 1.3, "spin": "down", "filling": 0.0, "share_on_the_near_atoms": 0.85, "largest_shares": {"Ga109": 0.16, "Ga110": 0.14, "Ga119": 0.13, "Ga79": 0.11}}, {"eV": 3.42, "spin": "up", "filling": 0.0, "share_on_the_near_atoms": 0.54, "largest_shares": {"Ga110": 0.12, "Ga119": 0.1, "Ga109": 0.05, "Ga79": 0.04}}, {"eV": 3.55, "spin": "up", "filling": 0.0, "share_on_the_near_atoms": 0.7, "largest_shares": {"Ga109": 0.22, "Ga119": 0.09, "Ga79": 0.07, "N97": 0.05}}], "included_correction_for_periodic_images_eV": 0.36, "near_atoms_angstrom": {"Ga109": [1.46, -1.38, 0.69], "Ga110": [0.51, 1.99, 0.64], "Ga119": [-1.98, -0.56, 0.76], "Ga79": [0.02, 0.01, -2.26], "N125": [0.45, 1.81, 2.51], "Ga139": [-0.01, 0.06, 3.14], "N104": [-2.18, -2.28, -0.01], "N105": [-3.06, 0.78, 0.0], "N93": [0.88, -3.04, -0.01], "N124": [1.31, -1.27, 2.6], "N97": [3.1, -0.74, -0.03], "N74": [-1.76, -0.5, -2.62], "N91": [-0.88, 3.07, -0.04], "N65": [0.48, 1.8, -2.6], "N98": [2.24, 2.29, -0.05], "N64": [1.34, -1.28, -2.62], "N134": [-1.78, -0.51, 2.64]}}, "change of HSE06's formation energy in a cell of twice the area, eV": -0.02}, {"charge": "+1", "formation_energy_eV": {"HSE06": 1.07, "HISS": 1.05, "r²SCAN": 1.82}, "in_HSE06": {"net_spin_moment_mu_B": 0, "atoms": [{"atom": "Ga109", "bonds_angstrom": {"N97": 1.932, "N93": 1.938, "N124": 1.966}, "bond_angles_degrees": [108.3, 109.7, 110.1], "iao_charge": 0.66, "iao_charge_in_the_clean_stack": 0.85}, {"atom": "Ga110", "bonds_angstrom": {"N125": 1.918, "N91": 1.921, "N98": 1.928}, "bond_angles_degrees": [108.4, 109.5, 111.7], "iao_charge": 0.69, "iao_charge_in_the_clean_stack": 0.85}, {"atom": "Ga119", "bonds_angstrom": {"N105": 1.914, "N104": 1.92, "N134": 1.923}, "bond_angles_degrees": [111.5, 112.0, 112.3], "iao_charge": 0.72, "iao_charge_in_the_clean_stack": 0.85}, {"atom": "Ga79", "bonds_angstrom": {"N65": 1.912, "N64": 1.912, "N74": 1.913}, "bond_angles_degrees": [111.6, 111.7, 111.9], "iao_charge": 0.73, "iao_charge_in_the_clean_stack": 0.85}], "distances_across_the_defect_angstrom": {"Ga109–Ga110": 3.17, "Ga109–Ga79": 3.21, "Ga110–Ga79": 3.21, "Ga109–Ga119": 3.23, "Ga110–Ga119": 3.27, "Ga119–Ga79": 3.34}, "largest_move_of_a_host_atom_angstrom": {"within 5 Å": 0.07, "beyond": 0.03}, "localised_orbitals": [{"eV": -0.14, "spin": "both", "filling": 1.0, "share_on_the_near_atoms": 0.73, "largest_shares": {"Ga109": 0.12, "Ga110": 0.11, "Ga119": 0.09, "Ga79": 0.08}}, {"eV": 3.58, "spin": "both", "filling": 0.0, "share_on_the_near_atoms": 0.63, "largest_shares": {"Ga119": 0.15, "Ga110": 0.09, "Ga79": 0.09, "Ga109": 0.06}}, {"eV": 3.71, "spin": "both", "filling": 0.0, "share_on_the_near_atoms": 0.66, "largest_shares": {"Ga79": 0.17, "Ga109": 0.12, "Ga110": 0.07, "N74": 0.05}}, {"eV": 3.8, "spin": "both", "filling": 0.0, "share_on_the_near_atoms": 0.75, "largest_shares": {"Ga109": 0.16, "Ga110": 0.13, "Ga119": 0.11, "Ga79": 0.07}}], "included_correction_for_periodic_images_eV": 0.09, "near_atoms_angstrom": {"Ga109": [1.32, -1.24, 0.62], "Ga110": [0.47, 1.81, 0.58], "Ga119": [-1.82, -0.52, 0.69], "Ga79": [0.02, 0.01, -2.04], "N125": [0.45, 1.8, 2.5], "N104": [-2.18, -2.27, -0.01], "N93": [0.88, -3.02, -0.01], "N105": [-3.05, 0.77, 0.0], "Ga139": [-0.01, 0.07, 3.15], "N124": [1.3, -1.25, 2.58], "N74": [-1.73, -0.49, -2.6], "N97": [3.08, -0.74, -0.03], "N91": [-0.86, 3.05, -0.04], "N65": [0.48, 1.78, -2.59], "N64": [1.33, -1.27, -2.6], "N98": [2.23, 2.29, -0.04], "N134": [-1.77, -0.5, 2.62]}}, "change of HSE06's formation energy in a cell of twice the area, eV": -0.02}, {"charge": "0", "formation_energy_eV": {"HSE06": 4.1, "HISS": 4.62, "r²SCAN": 4.18}, "in_HSE06": {"net_spin_moment_mu_B": 1, "atoms": [{"atom": "Ga109", "bonds_angstrom": {"N93": 1.953, "N124": 1.995, "N97": 1.997}, "bond_angles_degrees": [105.2, 106.4, 109.8], "iao_charge": 0.61, "iao_charge_in_the_clean_stack": 0.85}, {"atom": "Ga110", "bonds_angstrom": {"N91": 1.943, "N98": 1.951, "N125": 1.979}, "bond_angles_degrees": [104.1, 105.5, 111.3], "iao_charge": 0.62, "iao_charge_in_the_clean_stack": 0.85}, {"atom": "Ga119", "bonds_angstrom": {"N104": 1.943, "N134": 1.957, "N105": 1.977}, "bond_angles_degrees": [106.3, 107.7, 113.2], "iao_charge": 0.63, "iao_charge_in_the_clean_stack": 0.85}, {"atom": "Ga79", "bonds_angstrom": {"N65": 1.941, "N64": 1.959, "N74": 1.963}, "bond_angles_degrees": [104.5, 110.0, 110.3], "iao_charge": 0.62, "iao_charge_in_the_clean_stack": 0.85}], "distances_across_the_defect_angstrom": {"Ga110–Ga79": 2.9, "Ga109–Ga119": 2.97, "Ga109–Ga110": 3.09, "Ga109–Ga79": 3.15, "Ga110–Ga119": 3.19, "Ga119–Ga79": 3.27}, "largest_move_of_a_host_atom_angstrom": {"within 5 Å": 0.16, "beyond": 0.07}, "hirshfeld_spins": {"Ga79": 0.16, "Ga119": 0.14, "Ga109": 0.12, "Ga110": 0.11}, "hyperfine_couplings_MHz": [{"atom": "Ga79", "isotope": "Ga-69", "isotropic": 859.6, "principal_values": [817.9, 821.5, 939.4]}, {"atom": "Ga119", "isotope": "Ga-69", "isotropic": 749.0, "principal_values": [711.8, 714.3, 820.8]}, {"atom": "Ga109", "isotope": "Ga-69", "isotropic": 619.6, "principal_values": [589.5, 591.4, 677.8]}, {"atom": "Ga110", "isotope": "Ga-69", "isotropic": 549.8, "principal_values": [522.1, 522.8, 604.6]}], "localised_orbitals": [{"eV": 0.05, "spin": "down", "filling": 1.0, "share_on_the_near_atoms": 0.74, "largest_shares": {"Ga109": 0.12, "Ga110": 0.11, "Ga119": 0.09, "Ga79": 0.09}}, {"eV": 2.42, "spin": "up", "filling": 1.0, "share_on_the_near_atoms": 0.84, "largest_shares": {"Ga79": 0.15, "Ga119": 0.14, "Ga109": 0.12, "Ga110": 0.11}}, {"eV": 3.64, "spin": "down", "filling": 0.0, "share_on_the_near_atoms": 0.74, "largest_shares": {"Ga79": 0.13, "Ga119": 0.13, "Ga109": 0.11, "Ga110": 0.1}}, {"eV": 4.0, "spin": "up", "filling": 0.0, "share_on_the_near_atoms": 0.43, "largest_shares": {"Ga109": 0.07, "Ga79": 0.06, "Ga110": 0.06, "Ga119": 0.06}}, {"eV": 4.19, "spin": "up", "filling": 0.0, "share_on_the_near_atoms": 0.68, "largest_shares": {"Ga109": 0.12, "Ga119": 0.12, "Ga110": 0.1, "Ga79": 0.07}}], "included_correction_for_periodic_images_eV": 0.0, "near_atoms_angstrom": {"Ga109": [1.19, -1.25, 0.67], "Ga110": [0.46, 1.74, 0.45], "Ga79": [0.06, 0.13, -1.93], "Ga119": [-1.7, -0.58, 0.74], "N125": [0.44, 1.77, 2.43], "N105": [-3.0, 0.73, 0.03], "N97": [3.0, -0.75, 0.01], "N74": [-1.7, -0.46, -2.59], "Ga139": [-0.03, 0.05, 3.15], "N64": [1.31, -1.22, -2.59], "N93": [0.88, -3.06, 0.0], "N91": [-0.87, 3.07, -0.05], "N104": [-2.21, -2.31, 0.0], "N98": [2.26, 2.3, -0.06], "N124": [1.31, -1.29, 2.66], "N134": [-1.81, -0.52, 2.69], "N65": [0.5, 1.87, -2.67]}}, "change of HSE06's formation energy in a cell of twice the area, eV": 0.0, "higher_forms_without_the_electronic_search": {"r²SCAN": [{"eV_higher": 0.12, "net_spin_moment_mu_B": 1}]}}, {"charge": "−1", "formation_energy_eV": {"HSE06": 7.13, "HISS": 8.16, "r²SCAN": 6.62}, "in_HSE06": {"net_spin_moment_mu_B": 0, "atoms": [{"atom": "Ga109", "bonds_angstrom": {"N93": 1.97, "N124": 2.04, "N97": 2.087, "Ga119": 2.708}, "bond_angles_degrees": [96.6, 97.8, 100.7, 102.6, 110.6, 146.6], "iao_charge": 0.53, "iao_charge_in_the_clean_stack": 0.85}, {"atom": "Ga110", "bonds_angstrom": {"N91": 1.967, "N98": 1.978, "N125": 2.054, "Ga79": 2.635}, "bond_angles_degrees": [98.1, 98.2, 100.2, 101.6, 110.8, 146.1], "iao_charge": 0.55, "iao_charge_in_the_clean_stack": 0.85}, {"atom": "Ga119", "bonds_angstrom": {"N104": 1.962, "N134": 1.992, "N105": 2.053, "Ga109": 2.708}, "bond_angles_degrees": [96.5, 98.5, 101.8, 103.8, 113.2, 142.4], "iao_charge": 0.56, "iao_charge_in_the_clean_stack": 0.85}, {"atom": "Ga79", "bonds_angstrom": {"N65": 1.973, "N64": 2.004, "N74": 2.011, "Ga110": 2.635}, "bond_angles_degrees": [82.0, 99.2, 108.4, 108.8, 126.9, 127.3], "iao_charge": 0.53, "iao_charge_in_the_clean_stack": 0.85}, {"atom": "Hf226", "bonds_angstrom": {"O244": 2.066, "O243": 2.153, "O197": 2.173, "O182": 2.184, "O231": 2.216, "O253": 2.246, "O206": 2.446, "O262": 2.815}, "iao_charge": 1.64, "iao_charge_in_the_clean_stack": 1.64}, {"atom": "O233", "bonds_angstrom": {"Hf196": 2.088, "Hf250": 2.104, "Hf214": 2.376, "Hf184": 2.81}, "bond_angles_degrees": [80.2, 86.3, 100.5, 100.6, 152.4, 159.3], "iao_charge": -0.8, "iao_charge_in_the_clean_stack": -0.82}], "distances_across_the_defect_angstrom": {"Ga110–Ga79": 2.64, "Ga109–Ga119": 2.71, "Ga109–Ga110": 3.05, "Ga110–Ga119": 3.14, "Ga109–Ga79": 3.15, "Ga119–Ga79": 3.24}, "new_bonds_angstrom": {"Ga79–Ga110": 2.64, "Ga109–Ga119": 2.71}, "broken_bonds_angstrom": {"Hf226–O233": 3.22}, "largest_move_of_a_host_atom_angstrom": {"within 5 Å": 0.31, "beyond": 0.47}, "localised_orbitals": [{"eV": 2.46, "spin": "both", "filling": 1.0, "share_on_the_near_atoms": 0.84, "largest_shares": {"Ga79": 0.14, "Ga109": 0.13, "Ga119": 0.13, "Ga110": 0.12}}, {"eV": 4.67, "spin": "both", "filling": 0.0, "share_on_the_near_atoms": 0.52, "largest_shares": {"Ga109": 0.11, "Ga119": 0.11, "Ga110": 0.05, "N97": 0.05}}], "included_correction_for_periodic_images_eV": 0.07, "near_atoms_angstrom": {"Ga110": [0.45, 1.69, 0.32], "Ga109": [1.05, -1.27, 0.73], "Ga79": [0.08, 0.24, -1.85], "Ga119": [-1.59, -0.65, 0.78], "N125": [0.43, 1.72, 2.37], "N105": [-2.95, 0.7, 0.05], "N97": [2.95, -0.76, 0.04], "N74": [-1.67, -0.44, -2.58], "N64": [1.29, -1.18, -2.57], "Ga139": [-0.04, 0.02, 3.13], "N93": [0.87, -3.1, 0.01], "N91": [-0.87, 3.1, -0.06], "N104": [-2.23, -2.33, 0.01], "N98": [2.28, 2.32, -0.08], "N124": [1.31, -1.33, 2.75], "N134": [-1.83, -0.55, 2.75], "N65": [0.52, 1.95, -2.74], "Hf184": [1.62, 5.2, 8.93], "O197": [2.62, 3.51, 9.7], "Hf250": [1.15, -4.91, -9.79], "O231": [1.6, 4.72, -10.17], "O206": [1.59, 2.42, -10.99], "O262": [3.96, 1.44, 10.86], "Hf214": [3.24, -3.78, 10.86], "O244": [4.48, 3.19, -10.61], "O253": [3.85, -5.68, 10.16], "O182": [5.21, 3.97, 10.36], "Hf196": [-0.87, 5.4, 11.22], "O233": [1.47, -5.24, 11.48], "O243": [4.25, 5.62, -10.61], "Hf226": [3.44, 4.09, 11.63]}}, "change of HSE06's formation energy in a cell of twice the area, eV": 0.02, "higher_forms_without_the_electronic_search": {"r²SCAN": [{"eV_higher": 0.24, "net_spin_moment_mu_B": 0, "new_bonds_angstrom": {"Ga79–Ga109": 2.63, "Ga110–Ga119": 2.69}}, {"eV_higher": 0.29, "net_spin_moment_mu_B": 0, "new_bonds_angstrom": {"Ga79–Ga119": 2.69, "Ga109–Ga110": 2.66}}]}}], "to_add_to_HSE06's_formation_energies_eV": {"with N from GaN that is in equilibrium with the element Ga": -1.12}, "HSE06's levels beyond that range, without the electronic search, eV": {"−1/−2": 4.16}, "charges_tried_and_not_held": {"r²SCAN": {"−4": "an electron lay in the stack's own empty states, wholly or in part"}}, "agreement_of_the_functionals": {"formation_energies_of_one_sign": "4 of 5"}, "run_times": ["r²SCAN relaxation in our DFT code, 2 runs (262 to 263 atoms): 176 to 334 s each on 16 vCPUs (AMD EPYC, AMD EPYC 9755).", "search of the defect's forms with the learned potential PET-MAD, 2 runs (262 atoms): 288 to 558 s each on 16 vCPUs (AMD EPYC).", "r²SCAN single point with a search for lower states in our DFT code (263 atoms): 182 s on 32 vCPUs (AMD EPYC).", "r²SCAN rough single points on the proposed forms in our DFT code, 4 runs (262 atoms): 205 to 274 s each on 16 vCPUs (AMD EPYC 9755).", "r²SCAN relaxation in our DFT code, 33 runs (262 to 263 atoms): 13 to 40 s each on one H100.", "relaxations with a learned potential, and not DFT, 10 runs (262 atoms): 7 to 17 s each on one shared H100.", "r²SCAN single point with a search for lower states in our DFT code, 5 runs (262 atoms): 18 to 26 s each on one H100.", "HSE06 relaxation in our DFT code, 2 runs (263 to 526 atoms): 33 to 49 s each on one H200.", "HSE06 single point with a search for lower states in our DFT code (263 atoms): 1,140 s on 32 vCPUs (AMD EPYC).", "HSE06 relaxation in our DFT code, 11 runs (262 to 525 atoms): 19 to 128 s each on one H100.", "HSE06 single point with a search for lower states in our DFT code, 13 runs (262 atoms): 57 to 125 s each on one H100.", "HISS single point with a search for lower states in our DFT code, 5 runs (262 atoms): 81 to 90 s each on one H100.", "HISS single point with a search for lower states in our DFT code (263 atoms): 1,463 s on 32 vCPUs (AMD EPYC).", "TASK single point with a search for lower states in our DFT code, 5 runs (262 atoms): 21 to 29 s each on one H100.", "TASK single point with a search for lower states in our DFT code (263 atoms): 170 s on 32 vCPUs (AMD EPYC)."]}